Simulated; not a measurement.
{"formula": "YbAs", "space_group": "Fm-3m", "property": "the elastic constants, and the bulk, shear and Young's moduli", "method": {"name": "small strains, starting from the crystal as relaxed in PBE", "program": "our DFT code", "run_in": "PBE", "as_run": ["Our DFT code strained the relaxed crystal, in PBE."], "in_general": "The cell is strained slightly along each independent direction, its atoms are relaxed, and the elastic constants are read from the stresses, in the ground state's own method and magnetic order. The moduli are Hill's means for a dense polycrystal at 0 K. They say how a perfect crystal gives at first, and nothing of when it yields or breaks. Our DFT code, VASP or ABINIT gives the forces and stresses, and our own scripts fit the constants to them. Outside our DFT code they also relax the atoms, and they correct VASP's stress for its cutoff."}, "notes": ["Our DFT code strained the relaxed crystal, in PBE."], "caution": "Some of these results are doubtful; see the notes after them.", "values": {"bulk_modulus_in_GPa": 58, "shear_modulus_in_GPa": 29, "Young's_modulus_in_GPa": 75}, "structure": {"cell": {"a": 5.806}, "sites": [["Yb", "4a", 0, 0, 0], ["As", "4b", 0.5, 0.5, 0.5]], "relaxed_in": "PBE", "starting_structure": "a measured one from the Crystallography Open Database"}, "notes_on_the_results": {"notes": ["Elastic constants in GPa (atoms relaxed under strains of about 2%): C₁₁ = 143, C₁₂ = 15.8, C₄₄ = 16.2.", "A polycrystal, by Hill's mean: bulk modulus 58.1 GPa, shear modulus 29.1 GPa, Young's modulus 74.8 GPa, Poisson's ratio 0.29. The crystal is so anisotropic that the mean is only a rough guide, since Reuss's and Voigt's bounds put the shear modulus between 23.1 and 35.1 GPa."]}, "run_times": {"this_calculation": ["Our DFT code, PBE relaxation in a fixed cell for the elastic constants, 2 runs (2 atoms, 20×20×20 k-mesh, 1 step): 9 to 15 s each on 16 vCPUs."]}}